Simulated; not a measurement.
{"formula": "SrYSe2", "space_group": "R-3m", "property": "plasma frequency and Fermi velocity", "method": {"name": "r²SCAN+rVV10", "program": "The DFT code and BoltzTraP2 26.3.1", "known_error": "In our tests on 28 metals, its plasma frequencies missed the measured ones by 13% in the median and were mostly too high, most of all in the magnets Fe and FeSn, at 1.7 and 2.6 times the measured."}, "notes": ["BoltzTraP2 interpolated the bands from 512 irreducible k-points. The sums over the Fermi surface are at 300 K, without spin–orbit coupling. The plasma frequency is Drude's, unscreened. All electrons are taken to have one mean free path λ, which isn't calculated. Correlations that make electrons heavier are left out."], "values": {"plasma_frequency_eV": 4.25, "rms_fermi_velocity_1e5_m_per_s": 6.97, "resistivity_times_mean_free_path_1e-16_ohm_m2": 19.7, "lowest_plasma_frequency_eV": 3.67, "highest_plasma_frequency_eV": 4.51, "resistivity_times_mean_free_path_along_best_axis_1e-16_ohm_m2": 17.7, "resistivity_times_mean_free_path_along_worst_axis_1e-16_ohm_m2": 25.5}, "structure": {"cell": {"a": 4.175, "c": 21}, "sites": [["Sr", "3a", 0, 0, 0], ["Y", "3b", 0, 0, 0.5], ["Se", "6c", 0, 0, 0.2439]], "relaxed_in": "r²SCAN+rVV10", "starting_structure": "a calculated one from the Alexandria database"}, "ground_state": {"method": "r²SCAN+rVV10", "program": "dft", "energy_above_hull_meV_per_atom": 24, "magnetic_order": "none"}, "notes_on_the_results": {"notes": ["The plasma frequency is 4.51 eV in the ab plane and 3.67 along c, with a root mean square of 4.25. On their own k-mesh, these sums have 0.38 states per eV and atom at the Fermi level.", "The resistivity times λ is 17.7 × 10⁻¹⁶ Ω m² in the ab plane and 25.5 along c, with a harmonic mean of 19.7."]}, "run_times": {"this_property": ["r²SCAN+rVV10 single point with band energies, 2 runs (4 atoms, 500 k-points): 9 s (bands at 98 k-points) and 10 s (bands at 213 k-points) on 4 vCPUs (AMD EPYC).", "r²SCAN+rVV10 single point with band energies, 3 runs (4 atoms, 500 k-points): from 7 s to 7 s (both of those: bands at 320 k-points) on 16 vCPUs (AMD EPYC), summing to 21 s.", "BoltzTraP2, band interpolation and Boltzmann transport, 3 runs (4 atoms, 3 bands): from 7 s (213 irreducible k-points) to 8 s (98 irreducible k-points) on 4 vCPUs (AMD EPYC), summing to 22 s.", "Together these used 8.3 vCPU-minutes."]}}